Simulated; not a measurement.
{"material": "amorphous Al₅₆Si₂₃Ca₂₁ oxide", "nominal_atomic_percent": {"Al": 22.31, "Ca": 8.37, "O": 60.16, "Si": 9.16}, "how_its_cells_were_made": "The learned potential PET-MAD-S 1.6 cooled 6 melts of about 98 atoms (starting temperature 3500 to 4300 K) at 78 to 95 K/ps, with its pressure corrected to DFT's, to 45% of their starting temperature, and then to 300 K in a few ps. VASP, in r²SCAN+rVV10 without spin, then relaxed each glass's atoms and volume at 0 K. Springs kept the hot anions from pairing. So fast a quench leaves more disorder than a real glass has, and the composition may really crystallise or unmix.", "cell": "Number 5 of 6. One cell's values scatter about the glass's.", "atoms_in_the_cell": {"Al": 22, "Ca": 8, "O": 59, "Si": 9}, "structure": {"method": "A learned potential's quench, last relaxed in r²SCAN+rVV10 by our DFT code.", "cubic_cell_side_angstrom": 10.963, "positions_angstrom": {"Al": [[9.17, 9.02, 3.62], [9.77, 2.43, 10.34], [5.82, 4.04, 7.55], [8.42, 10.93, 9.09], [3.81, 9.16, 2.18], [9.46, 0.17, 0.92], [4.05, 0.26, 10.87], [9.11, 7.12, 7.33], [0.62, 10.96, 10.2], [0.7, 9.13, 1.94], [2.32, 5.84, 5.27], [6.6, 6.0, 5.69], [4.0, 8.23, 10.09], [1.96, 2.34, 9.8], [5.0, 0.65, 2.67], [5.78, 1.4, 5.79], [7.95, 3.46, 5.45], [5.18, 6.17, 0.96], [8.88, 0.47, 5.79], [8.0, 3.51, 8.77], [9.53, 5.84, 10.16], [5.48, 10.38, 8.29]], "Ca": [[6.37, 2.05, 10.71], [1.97, 9.1, 4.68], [1.22, 7.27, 8.04], [6.33, 9.15, 5.24], [10.72, 6.33, 2.76], [4.41, 3.72, 4.34], [1.87, 1.42, 2.11], [6.41, 7.35, 8.61]], "O": [[0.29, 1.77, 9.71], [8.59, 6.66, 8.96], [0.42, 3.73, 6.76], [4.82, 1.38, 1.08], [5.15, 2.79, 6.58], [2.47, 2.94, 8.29], [7.15, 9.87, 8.6], [2.21, 8.54, 2.41], [2.58, 3.51, 2.78], [9.44, 10.95, 7.5], [2.83, 4.32, 6.02], [4.08, 9.5, 0.37], [7.33, 8.31, 0.92], [0.87, 9.98, 8.76], [2.37, 0.7, 10.5], [0.36, 10.65, 1.08], [4.63, 7.45, 2.1], [10.23, 1.41, 5.3], [0.3, 6.07, 9.91], [5.28, 1.55, 4.1], [9.43, 4.16, 4.91], [9.28, 4.08, 9.86], [4.18, 4.78, 1.1], [1.91, 1.79, 5.92], [4.56, 8.89, 8.57], [10.25, 8.46, 7.41], [1.19, 0.28, 3.87], [0.71, 5.41, 4.63], [8.52, 7.44, 3.08], [4.18, 8.76, 4.13], [5.58, 5.7, 7.11], [5.13, 6.94, 10.38], [2.14, 7.32, 6.11], [7.64, 7.28, 6.4], [7.51, 0.03, 0.33], [1.66, 5.67, 1.25], [10.26, 5.98, 6.77], [0.27, 7.83, 0.84], [5.56, 10.82, 6.56], [7.75, 3.94, 7.14], [3.47, 10.84, 2.58], [3.59, 5.99, 4.07], [5.04, 0.62, 9.47], [10.84, 8.66, 3.46], [7.59, 1.68, 5.64], [2.1, 3.31, 0.25], [8.77, 10.06, 2.2], [8.35, 1.81, 9.28], [0.7, 10.4, 6.22], [6.73, 5.84, 1.64], [6.33, 3.76, 9.23], [5.97, 7.04, 4.44], [6.67, 4.46, 4.82], [9.52, 1.9, 0.98], [2.4, 7.47, 10.15], [9.75, 10.61, 10.19], [9.14, 6.2, 0.87], [6.11, 10.15, 2.52], [8.49, 9.93, 4.95]], "Si": [[7.27, 9.85, 1.44], [7.89, 6.92, 1.65], [2.68, 4.31, 1.39], [1.96, 3.18, 6.79], [10.64, 4.79, 5.75], [4.55, 7.23, 3.73], [1.24, 6.78, 0.09], [10.79, 9.97, 7.53], [0.76, 0.84, 5.27]]}}, "density": {"method": "The volume that VASP's r²SCAN+rVV10 gave after the learned potential's quench.", "known_error": "It was 4% from the measured density (root mean square) in 45 oxide glasses and dense films.", "g_per_cm3": 2.66}, "thermal_conductivity": {"method": "Calculated by the harmonic theory of Allen and Feldman, in r²SCAN+rVV10 without spin, by our plane-wave PAW DFT code. That relaxed the cell's atoms again at its volume, to 0.003 eV/Å, and found its force constants by perturbation theory, at 500 eV and Γ. They were interpolated to 4×4×4 wavevectors, with the long-ranged forces of the Born charges. A mode's diffusivity sums its couplings to the others by the heat flux, and we gave that sum's delta function a Gaussian's standard deviation of 1.4 meV, which is four spacings of the lower half of the modes. The modes have Bose–Einstein statistics, and the structure is frozen at every temperature. Anharmonicity, the long free paths of sound waves, any electrons' heat and a film's interfaces are left out.", "known_error": "It usually reads low, and it failed its check on films. For about 55 bulk oxide glasses at room temperature, it gave a median 0.8 of the measured value, and 0.65 to 1.1 for eight in ten. About a quarter of those were measured as diffusivities, which we multiplied by our own heat capacities. For 19 oxide and nitride films the median was 0.8 too, but that range was 0.5 to 1.6, and it predicted the changes between one laboratory's films no better than assuming none. In–Zn and In–Ga–Zn oxides read 0.45 to 0.75, and no oxide of Hf or Zr could be checked. Other temperatures are nearly unchecked, and the cold values can be much lower still, as Si₃N₄'s was at 100 K.", "at_300_k_w_per_m_k": 0.958, "along_x_y_and_z_at_300_k_w_per_m_k": [0.953, 1.04, 0.879], "by_temperature_w_per_m_k": {"100 K": 0.454, "150 K": 0.65, "200 K": 0.788, "250 K": 0.886, "300 K": 0.958, "400 K": 1.05, "500 K": 1.11, "600 K": 1.14}}, "dielectric_response": {"method": "Perturbation theory in r²SCAN+rVV10 by our DFT code, on a shifted 2×2×2 mesh, with the ions' part from the harmonic modes at Γ. One soft mode can dominate that part in a cell.", "known_error": "These weren't themselves checked against measurements. In 356 oxide cells both constants were a median 2% above those of a method in VASP, whose static constant erred by about 25% against measured oxides. That one was 1.6 to 1.8 times too high for five of nine films with much La or Zr, and only 0.4 to 0.6 of the four highest measured constants, those of Nb₂O₅, SrTa₂O₆, LaLuO₃ and a bismuth borate.", "electronic_dielectric_constant": 2.53, "static_dielectric_constant": 7.3, "mean_born_charges_e": {"Al": 2.56, "Ca": 2.33, "O": -1.74, "Si": 3.07}}, "run_times": ["r²SCAN+rVV10 relaxation, perturbation theory with a field and Allen–Feldman sums in our DFT code (98 atoms): 353 s on 16 vCPUs (AMD EPYC)."]}